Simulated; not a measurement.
{"formula": "Mn3Pd5Sn2", "space_group": "R-3m", "property": "relaxed structure and formation energy", "method": {"name": "r²SCAN", "program": "dft", "known_error": "On magnetic metals in our tests, it missed measured formation enthalpies by 0.08 eV per atom and volumes by 2% on average. Its competing phases and elements may have used any of our builds. Put on one zero, their energies agreed within 0.13 meV per atom in nine of ten, but about one magnetic run in fifty ended in another state."}, "notes": ["A learned potential took the relaxation's first steps, and DFT finished it. No distortion of lower symmetry was looked for, except any that an order of spins or orbitals brings, so the crystal may be unstable against one.", "The values with spin–orbit coupling rest on a further run, with no atom moved and the spins started along c. All the others leave it out.", "The hull is built from a list of measured and predicted phases of these elements, in the same method. Most of those were relaxed by a learned potential and then loosely by DFT, which in a few left the potential's cell as it was.", "In our tests the cohesive energies of 22 transition metals missed by 0.4 eV per atom on average, and a compound carries its elements' errors in proportion.", "The states at the Fermi level are averaged over about 0.1 eV.", "A label such as Mn1 counts that element's sites, in the structure's order.", "The formation energy is relative to antiferromagnetic δ-Mn (lower in r²SCAN than its usual form), fcc Pd (ferromagnetic in r²SCAN, unlike the real metal; the moments lower that metal by about 10 meV per Pd atom) and grey Sn.", "Our list of phases has no other structure of this formula, so none was compared.", "The relaxed crystal is itself among the listed phases, one from the Materials Project.", "r²SCAN puts grey tin, the reference for Sn, about 0.1 eV per atom too far below white tin, the metal (against the real difference in Mehl et al., arXiv:2010.07168). So a metal's formation energy can be about 0.1 eV too high for each Sn atom, as our fit to measured intermetallics also finds, with a wide scatter. That changes its energy above the hull only where elemental Sn is a competing phase.", "r²SCAN can give a metal moments that are too large, or that the real one lacks, and can choose the wrong order."], "values": {"formation_energy_eV_per_atom": -0.515, "energy_above_hull_meV_per_atom": 17, "cohesive_energy_eV_per_atom": 4.19, "band_gap_eV": 0.0, "states_at_fermi_level_per_eV_per_atom": 0.41, "unenhanced_sommerfeld_coefficient_mJ_per_K2_per_mol_of_atoms": 0.96, "density_g_per_cm3": 9.66, "volume_Å3_per_atom": 16.06, "magnetic_order": "ferrimagnetic", "kind_of_order_is_decided_in_this_method": true, "net_moment_μB_per_formula_unit": 8.62, "formation_energy_with_spin_orbit_eV_per_atom": -0.51, "band_gap_with_spin_orbit_eV": 0.0, "states_at_fermi_level_with_spin_orbit_per_eV_per_atom": 0.41, "dimensions_of_bonding": 3, "is_polar": false, "nearest_neighbours_Å": {"Mn–Pd": 2.65, "Pd–Sn": 2.74}, "neighbours": {"Mn1": "8 Pd (2 at 2.70 and 6 at 2.75 Å) and 6 Mn at 3.13 Å", "Mn2 and Mn3": "8 Pd at 2.75 to 2.79 Å and 6 Sn at 3.18 to 3.19 Å", "Mn4": "8 Pd at 2.65 to 2.80 Å, 3 Mn at 3.13 Å and 3 Sn at 3.21 Å", "Pd1": "5 Mn (1 at 2.70, 3 at 2.76 and 1 at 2.78 Å), 3 Sn at 2.76 Å and 6 Pd (3 at 3.16 and 3 at 3.19 Å)", "Pd2, Pd3 and Pd5": "4 Mn at 2.75 to 2.80 Å, 4 Sn at 2.75 to 2.78 Å and 6 Pd at 3.18 to 3.19 Å", "Pd4": "7 Mn (1 at 2.65, 3 at 2.73 and 3 at 2.75 Å), 1 Sn at 2.74 Å and 6 Pd at 3.16 Å", "Sn1 and Sn2": "8 Pd at 2.74 to 2.78 Å and 6 Mn at 3.18 to 3.21 Å"}, "lowest_mixture_of_other_formulas": [{"formula": "Pd2MnSn", "space_group": "Fm-3m", "share_of_atoms": 0.8, "formation_energy_eV_per_atom": -0.529, "structure_is_from": "the Materials Project"}, {"formula": "MnPd", "space_group": "P4/mmm", "share_of_atoms": 0.2, "formation_energy_eV_per_atom": -0.544, "structure_is_from": "the Materials Project"}], "energy_above_that_mixture_meV_per_atom": 17}, "structure": {"cell": {"a": 4.493, "c": 55.123}, "sites": [["Mn", "3a", 0, 0, 0], ["Mn", "3b", 0, 0, 0.5], ["Mn", "6c", 0, 0, 0.0994], ["Mn", "6c", 0, 0, 0.3016], ["Pd", "6c", 0, 0, 0.049], ["Pd", "6c", 0, 0, 0.15], ["Pd", "6c", 0, 0, 0.2508], ["Pd", "6c", 0, 0, 0.3497], ["Pd", "6c", 0, 0, 0.4497], ["Sn", "6c", 0, 0, 0.2004], ["Sn", "6c", 0, 0, 0.3994]], "relaxed_in": "r²SCAN", "before_relaxation": {"source": "a calculated one from the Materials Project", "space_group": "R-3m", "cell": {"a": 4.527, "c": 55.55}, "sites": [["Mn", "3a", 0, 0, 0], ["Mn", "3b", 0, 0, 0.5], ["Mn", "6c", 0, 0, 0.1], ["Mn", "6c", 0, 0, 0.3007], ["Pd", "6c", 0, 0, 0.0495], ["Pd", "6c", 0, 0, 0.15], ["Pd", "6c", 0, 0, 0.25], ["Pd", "6c", 0, 0, 0.3494], ["Pd", "6c", 0, 0, 0.45], ["Sn", "6c", 0, 0, 0.1999], ["Sn", "6c", 0, 0, 0.3999]]}}, "run_times": {"relaxation_and_ground_state": ["The learned potential PET-OMat, first guess at the structure, which DFT may not use (20 atoms): 8 s on 4 vCPUs (AMD EPYC).", "r²SCAN single point, 17 runs (spin-polarised): from 13 s (20 atoms, 25 k-points) to 3.1 min (20 atoms, 361 k-points) on 4 vCPUs, summing to 17 min.", "r²SCAN single point, 12 runs (spin-polarised, light settings): from 11 s (20 atoms, 169 k-points) to 94 s (40 atoms, 100 k-points) on 16 vCPUs, summing to 7.5 min.", "r²SCAN single point (40 atoms, 98 k-points, spin-polarised, light settings): 4 s on one H100 GPU.", "r²SCAN relaxation (20 atoms, 169 k-points, spin-polarised, 5 steps): 2.0 min on 4 vCPUs (Intel Xeon Platinum 8488C).", "r²SCAN relaxation (20 atoms, 169 k-points, spin-polarised, 5 steps): 31 s on 16 vCPUs (Intel Xeon).", "r²SCAN single point with band energies (20 atoms, 361 k-points, bands at 88 k-points, spin-polarised): 2.9 min on 4 vCPUs (Intel Xeon 6975P-C).", "r²SCAN single point with density of states (20 atoms, 100 k-points, 800-point k-mesh for the density of states, spin-polarised): 44 s on 16 vCPUs (Intel Xeon).", "r²SCAN+SOC single point with density of states (20 atoms, 100 k-points, 800-point k-mesh for the density of states): 15 min on 16 vCPUs (Intel Xeon).", "Together these used 7.7 vCPU-hours and 4 s of an H100."]}}